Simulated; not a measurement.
{"formula": "RhSb3", "space_group": "Im-3", "property": "Raman spectrum", "method": {"name": "harmonic modes at Γ, from force constants by perturbation theory in r²SCAN", "program": "The DFT code, with our own scripts for the modes and their symmetries", "known_error": "In our tests on 8 metals, half of 23 measured Raman lines were met within 2.1%, but three were 13 to 15% off."}, "notes": ["Only a few kinds of bond are examined in naming a mode's motion, so it may also stretch others.", "The lines' areas aren't calculated.", "The k-points can move a metal's low modes far: in our tests a denser mesh raised one by half in one metal, and made a large imaginary one real in another.", "The values leave out spin–orbit coupling."], "caution": "Some of these results are doubtful; see the notes after them.", "values": {"lines_allowed_by_symmetry": 8, "strongest_line_cm-1": null, "strongest_line_percent_of_area": null, "strongest_line_efficiency_1e-9_per_cm_per_sr": null, "total_efficiency_1e-9_per_cm_per_sr": null, "lines": [{"frequency_cm-1": 82, "symmetry": "Tg", "kinetic_energy_and_motion": "Sb 100%"}, {"frequency_cm-1": 115, "symmetry": "Tg", "kinetic_energy_and_motion": "Sb 100%"}, {"frequency_cm-1": 142, "symmetry": "Eg", "kinetic_energy_and_motion": "Sb 100%"}, {"frequency_cm-1": 154, "symmetry": "Ag", "kinetic_energy_and_motion": "Sb 100%"}, {"frequency_cm-1": 160, "symmetry": "Tg", "kinetic_energy_and_motion": "Sb 100%; stretches Rh–Sb"}, {"frequency_cm-1": 182, "symmetry": "Ag", "kinetic_energy_and_motion": "Sb 100%"}, {"frequency_cm-1": 187, "symmetry": "Eg", "kinetic_energy_and_motion": "Sb 100%"}, {"frequency_cm-1": 189, "symmetry": "Tg", "kinetic_energy_and_motion": "Sb 100%; stretches Rh–Sb"}], "optical_modes_by_where_symmetry_allows_them": {"Raman": "2Ag + 2Eg + 4Tg", "infrared": "7Tu", "neither Raman nor infrared": "2Au + 2Eu"}}, "structure": {"cell": {"a": 9.311}, "sites": [["Rh", "8c", 0.25, 0.25, 0.25], ["Sb", "24g", 0, 0.1543, 0.3397]], "relaxed_in": "r²SCAN", "starting_structure": "a measured one from the Crystallography Open Database"}, "ground_state": {"method": "r²SCAN", "program": "dft", "energy_above_hull_meV_per_atom": 0, "magnetic_order": "none"}, "notes_on_the_results": {"notes": ["In r²SCAN the crystal has no gap, so any laser would be in resonance.", "A separate calculation of its harmonic spectrum, by frozen waves, found no imaginary mode at its own wavevectors.", "The remaining notes are on the crystal's structure and ground state.", "The ground state's bands, in r²SCAN, touch or overlap only slightly, and that functional can close a real gap."]}, "run_times": {"this_property": ["r²SCAN DFPT Γ-point phonons with their ground state (16 atoms, 6×6×6 k-mesh): 23 min on 16 vCPUs (AMD EPYC)."]}}